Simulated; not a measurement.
{"material": "amorphous Hf₉₁Zr₉ oxynitride with 7% N", "nominal_atomic_percent": {"Hf": 31.03, "N": 4.61, "O": 61.29, "Zr": 3.07}, "how_its_cells_were_made": "The learned potential PET-MAD-S 1.6 cooled 6 melts of about 99 atoms (starting temperature 4300 to 4500 K) at 94 to 300 K/ps, with its pressure corrected to DFT's, to 45% of their starting temperature, and then to 300 K in a few ps. VASP, in r²SCAN+rVV10 without spin, then relaxed each glass's atoms and volume at 0 K. Springs kept the hot anions from pairing. So fast a quench leaves more disorder than a real glass has, and the composition may really crystallise or unmix.", "cell": "Number 5 of 6. One cell's values scatter about the glass's.", "atoms_in_the_cell": {"Hf": 30, "N": 4, "O": 60, "Zr": 3}, "structure": {"method": "A learned potential's quench, last relaxed in r²SCAN+rVV10 by our DFT code.", "cubic_cell_side_angstrom": 10.635, "positions_angstrom": {"Hf": [[1.69, 8.24, 0.76], [2.9, 0.19, 9.11], [5.35, 8.29, 9.93], [9.75, 0.5, 6.81], [8.25, 8.67, 1.4], [3.18, 5.96, 5.76], [6.11, 6.39, 7.18], [0.64, 3.79, 5.68], [0.72, 2.83, 9.13], [3.49, 5.76, 9.83], [1.41, 8.69, 6.32], [9.79, 5.62, 0.59], [6.9, 10.37, 4.15], [2.19, 1.07, 4.59], [4.07, 2.79, 0.09], [4.51, 9.59, 6.78], [10.11, 9.92, 3.7], [3.34, 8.85, 3.45], [2.53, 4.59, 2.58], [8.66, 8.22, 8.24], [8.2, 4.2, 3.89], [6.81, 0.86, 8.76], [7.43, 3.5, 6.8], [10.06, 0.14, 10.39], [8.52, 7.21, 5.11], [0.63, 6.86, 3.38], [5.0, 3.59, 4.17], [3.87, 2.88, 7.32], [7.4, 2.33, 1.08], [0.08, 2.57, 2.28]], "N": [[8.16, 8.77, 3.52], [5.05, 10.01, 8.83], [8.8, 2.68, 2.66], [2.63, 2.3, 9.06]], "O": [[3.88, 5.26, 3.95], [7.29, 5.61, 5.43], [6.42, 9.24, 0.77], [6.89, 7.52, 9.02], [0.44, 4.67, 2.02], [6.47, 1.0, 2.58], [3.54, 0.84, 7.23], [0.67, 10.35, 5.37], [4.08, 3.1, 2.39], [1.31, 8.94, 2.76], [3.78, 2.37, 5.18], [5.81, 1.27, 0.04], [0.86, 1.91, 6.12], [5.3, 9.26, 3.27], [8.77, 0.3, 4.96], [10.35, 9.21, 7.41], [0.41, 4.66, 9.96], [10.41, 8.08, 4.78], [3.07, 9.82, 5.26], [10.45, 7.4, 1.47], [9.32, 5.93, 3.65], [6.77, 2.97, 4.91], [4.26, 4.15, 9.02], [2.36, 6.66, 2.17], [9.55, 10.29, 1.71], [5.95, 10.5, 5.84], [2.87, 4.37, 0.59], [7.15, 4.96, 8.06], [0.26, 2.03, 0.37], [8.98, 9.14, 10.13], [3.67, 8.87, 0.95], [3.32, 0.23, 3.01], [0.63, 0.9, 3.21], [1.59, 3.04, 3.73], [0.07, 0.98, 8.6], [3.42, 0.88, 0.39], [1.35, 5.35, 4.53], [9.54, 6.74, 6.93], [9.25, 3.72, 5.52], [5.92, 3.62, 0.38], [7.31, 7.99, 6.56], [4.92, 4.71, 6.29], [5.88, 2.34, 7.73], [0.03, 4.08, 7.62], [8.43, 1.97, 7.53], [8.29, 1.32, 10.24], [8.09, 10.2, 7.91], [2.42, 4.24, 6.69], [1.8, 6.9, 9.87], [2.57, 9.24, 7.83], [8.29, 4.27, 0.59], [1.72, 6.76, 7.05], [7.98, 6.73, 1.11], [4.91, 6.45, 0.44], [4.55, 7.54, 6.08], [1.28, 9.87, 10.31], [6.45, 4.65, 2.87], [2.31, 7.57, 4.68], [4.47, 6.94, 8.54], [9.59, 6.76, 9.51]], "Zr": [[6.53, 5.38, 1.04], [4.88, 0.01, 1.55], [0.3, 5.98, 8.28]]}}, "density": {"method": "The volume that VASP's r²SCAN+rVV10 gave after the learned potential's quench.", "known_error": "It was 4% from the measured density (root mean square) in 45 oxide glasses and dense films.", "g_per_cm3": 9.17}, "thermal_conductivity": {"method": "Calculated by the harmonic theory of Allen and Feldman, in r²SCAN+rVV10 without spin, by our plane-wave PAW DFT code. That relaxed the cell's atoms again at its volume, to 0.003 eV/Å, and found its force constants by perturbation theory, at 500 eV and Γ. They were interpolated to 4×4×4 wavevectors, with the long-ranged forces of the Born charges. A mode's diffusivity sums its couplings to the others by the heat flux, and we gave that sum's delta function a Gaussian's standard deviation of 1.2 meV, which is four spacings of the lower half of the modes. The modes have Bose–Einstein statistics, and the structure is frozen at every temperature. Anharmonicity, the long free paths of sound waves, any electrons' heat and a film's interfaces are left out.", "known_error": "It usually reads low, and it failed its check on films. For about 55 bulk oxide glasses at room temperature, it gave a median 0.8 of the measured value, and 0.65 to 1.1 for eight in ten. About a quarter of those were measured as diffusivities, which we multiplied by our own heat capacities. For 19 oxide and nitride films the median was 0.8 too, but that range was 0.5 to 1.6, and it predicted the changes between one laboratory's films no better than assuming none. In–Zn and In–Ga–Zn oxides read 0.45 to 0.75, and no oxide of Hf or Zr could be checked. Other temperatures are nearly unchecked, and the cold values can be much lower still, as Si₃N₄'s was at 100 K.", "at_300_k_w_per_m_k": 0.83, "along_x_y_and_z_at_300_k_w_per_m_k": [0.844, 0.85, 0.796], "by_temperature_w_per_m_k": {"100 K": 0.406, "150 K": 0.559, "200 K": 0.679, "250 K": 0.767, "300 K": 0.83, "400 K": 0.91, "500 K": 0.954, "600 K": 0.981}}, "dielectric_response": {"method": "Perturbation theory in r²SCAN+rVV10 by our DFT code, on a shifted 2×2×2 mesh, with the ions' part from the harmonic modes at Γ. One soft mode can dominate that part in a cell.", "known_error": "These weren't themselves checked against measurements. In 356 oxide cells both constants were a median 2% above those of a method in VASP, whose static constant erred by about 25% against measured oxides. That one was 1.6 to 1.8 times too high for five of nine films with much La or Zr, and only 0.4 to 0.6 of the four highest measured constants, those of Nb₂O₅, SrTa₂O₆, LaLuO₃ and a bismuth borate.", "electronic_dielectric_constant": 4.63, "static_dielectric_constant": 25.1, "mean_born_charges_e": {"Hf": 5.0, "N": -3.06, "O": -2.54, "Zr": 5.02}}, "notes_on_the_results": {"remarks": ["2 of the 6 melts showed Bragg peaks at first, and ended amorphous only when cooled again, faster."]}, "run_times": ["r²SCAN+rVV10 relaxation, perturbation theory with a field and Allen–Feldman sums in our DFT code (97 atoms): 800 s on 16 vCPUs (AMD EPYC)."]}